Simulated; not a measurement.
{"formula": "MnCO3", "space_group": "P2/c", "property": "orbital make-up of the electronic states", "method": {"name": "r²SCAN+U (U = 1.7 eV on Mn), with Löwdin's projections of the states", "program": "our DFT code", "known_error": "In our tests on eleven compounds of Cr to Ni, VASP's U, which acts on other orbitals than our DFT code's, gave the d states 1 to 9 points more of the valence edge, in one made the lowest empty state another band's, and moved the d states' centre up by up to 0.4 eV and the anion's p down by up to 0.6 in the five where those were compared, while another choice of orbitals often changes a share by 10 to 60% of itself."}, "notes": ["Our DFT code projects the states on free atoms' orbitals, made orthogonal by Löwdin's method, and our own script averages over energy, so counts and shares are approximate.", "A shell's centre is the mean energy of the middle 80% of its filled states, over all its element's atoms, and its marks are the means around their 10% and 90% points. Its count includes its share of the bonds, so a formally empty shell has one too.", "What a shell has below the lowest energy that is counted, as in the 2s bands of N, O and F, is left out, so its count can be short.", "Energies are from the valence-band top, and states are counted down to −12 eV. A shell may have gaps between its marks, so its centre is a mean and needn't be a level. Weight in a distant band can pull a mark far out, and the centre too.", "The U lowers the filled states of the shell that it acts on and raises the empty ones, so these figures depend on its size.", "The shares of the highest filled and the lowest empty state are means over any states that are degenerate with them. Those within 0.3 eV can differ, since a flatter band nearby can outweigh that state.", "The rest of the states lies in shells that aren't named, such as most elements' outer s, or in no orbital, as between the atoms. Most metals' empty p shells aren't projected on, so their neighbours' counts and shares take in part of that weight.", "The remaining notes are on the crystal's structure and ground state.", "A real form can lie above another if it is made at high pressure or temperature. DFT can also misrank two forms, as r²SCAN puts rutile above anatase, and hcp Co above bcc.", "In our tests on oxides of divalent Mn or Ni, the gap in r²SCAN with a U was mostly too narrow, by up to 1.8 eV.", "r²SCAN+U can choose the wrong magnetic order, or give one to a crystal that really has none."], "values": {"filled_shells": {"Mn 3d": {"electrons_per_atom": 5.2, "centre_eV": -2.24, "lower_mark_eV": -4.7, "upper_mark_eV": -0.5}, "C 2p": {"electrons_per_atom": 1.4, "centre_eV": -7.12, "lower_mark_eV": -7.9, "upper_mark_eV": -5.2}, "O 2p": {"electrons_per_atom": 4.9, "centre_eV": -4.32, "lower_mark_eV": -8.4, "upper_mark_eV": -1.3}}, "shares_within_0.3_eV_of_the_valence_band_top_percent": {"O 2p": 51, "Mn 3d": 46, "C 2p": 1, "the rest": 2}, "shares_within_0.3_eV_of_the_conduction_band_bottom_percent": {"Mn 3d": 33, "C 2p": 29, "O 2p": 14, "the rest": 25}, "shares_of_the_highest_filled_state_percent": {"Mn 3d": 51, "O 2p": 45, "the rest": 3}, "shares_of_the_lowest_empty_state_percent": {"C 2p": 33, "Mn 3d": 29, "O 2p": 13, "the rest": 25}}, "structure": {"cell": {"a": 3.81, "b": 4.796, "c": 6.105, "beta": 106.09}, "sites": [["Mn", "2e", 0, 0.1864, 0.25], ["C", "2f", 0.5, 0.6859, 0.25], ["O", "2f", 0.5, 0.4174, 0.25], ["O", "4g", 0.2365, 0.1789, 0.6158]], "relaxed_in": "r²SCAN+U (U = 1.7 eV on Mn)", "starting_structure": "a calculated one from the Materials Project"}, "ground_state": {"method": "r²SCAN+U", "program": "our DFT code", "energy_above_hull_meV_per_atom": 35, "magnetic_order": "antiferromagnetic"}, "notes_on_the_results": {"notes": ["The remaining notes are on the crystal's structure and ground state.", "The crystal's relaxation began in space group P-1 with 10 atoms in the primitive cell, and ended within 0.03 Å of the higher symmetry of space group P2/c.", "The crystal lies 35 meV per atom above another structure of this formula, a measured one (COD 2101387) in space group R-3c."]}, "run_times": {"this_property": ["Our DFT code, r²SCAN+U single point with density of states (20 atoms, 120 k-points, 960-point k-mesh for the density of states, spin-polarised): 42 s on 16 vCPUs (AMD EPYC)."]}}